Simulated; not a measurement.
{"formula": "Ca3Mg2Cu2Sb4", "space_group": "P-3m1", "property": "electronic permittivity and Born charges", "method": {"name": "HSE06 perturbation theory, with the ions held, on the structure from r²SCAN+rVV10", "program": "dft", "known_error": "In our tests of HSE06 on 19 crystals without moments, the electronic permittivity was typically 2% from the measured one, and at worst 35% too low."}, "notes": ["The structure's stability wasn't tested in HSE06.", "The values leave out spin–orbit coupling.", "The remaining notes are on the crystal's structure and ground state.", "With spin–orbit coupling a gap in r²SCAN+rVV10 is usually too narrow, so it needn't be nearer the real one than the gap without."], "caution": "Some of these results are doubtful; see the notes after them.", "structure": {"cell": {"a": 4.508, "c": 15.697}, "sites": [["Ca", "1a", 0, 0, 0], ["Ca", "2c", 0, 0, 0.2564], ["Mg", "2d", "1/3", "2/3", 0.4381], ["Cu", "2d", "1/3", "2/3", 0.8702], ["Sb", "2d", "1/3", "2/3", 0.1278], ["Sb", "2d", "1/3", "2/3", 0.6244]], "relaxed_in": "r²SCAN+rVV10", "starting_structure": "a calculated one from the Alexandria database"}, "values": {"electronic_permittivity": null, "refractive_index": null, "principal_refractive_indices": null, "birefringence": null, "reflectance_below_the_gap": null, "electronic_polarisability_Å3_per_formula_unit": null, "electronic_permittivity_tensor": null, "born_charges_e": null}, "ground_state": {"method": "r²SCAN+rVV10", "program": "dft", "energy_above_hull_meV_per_atom": 13, "magnetic_order": "none"}, "notes_on_the_results": {"notes": ["Those differ slightly, which adds to the error of any difference between the runs, and can by itself fail a check.", "The numbers that follow are only as calculated, and are too unsure to count as results. The response to a field didn't converge with the k-points of our usual mesh, and no finer one was run.", "Electronic permittivity ε∞, with the ions held: 10.34 in the plane of a and b and 9.59 along c, with a mean of 10.09. Well below the gap and above the vibrations, the mean gives a refractive index of 3.177, and the birefringence is 0.120, with the lower index for a field along c.", "Born charges in e, as means over directions: Ca1 +2.46, Ca2 +2.46 (principal values +2.30, +2.30 and +2.78), Mg +1.71, Cu +0.58 (principal values +0.34, +0.71 and +0.71), Sb1 −2.99, Sb2 −3.00.", "Where the gap without exact exchange is narrow or closed, as it is here, HSE06's electronic permittivity can be far off.", "The remaining notes are on the crystal's structure and ground state.", "In r²SCAN+rVV10, a gap as narrow as this crystal's is often half the real one, or less."]}, "run_times": {"this_property": ["HSE06 single point (11 atoms, 36 k-points): 15 s on 16 vCPUs (AMD EPYC).", "HSE06 DFPT permittivity and Born charges with their ground state (11 atoms, 36 k-points): 6.1 min on 32 vCPUs (AMD EPYC).", "r²SCAN DFPT permittivity and Born charges with their ground state (11 atoms, 36 k-points): 43 s on 16 vCPUs (AMD EPYC).", "r²SCAN DFPT permittivity and Born charges with their ground state (11 atoms, 98 k-points, 300-point k-mesh for the density and further k-points of its own for the field's response): 1.9 min on 16 vCPUs (AMD EPYC).", "Together these used 4.0 vCPU-hours."]}}